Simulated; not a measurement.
{"formula": "YTa(PO4)2(SO4)", "space_group": "Cc", "property": "infrared spectrum", "method": {"name": "r²SCAN, from the harmonic vibrations at Γ and the Born charges", "program": "dft", "known_error": "In our tests of r²SCAN on 200 measured infrared and Raman lines of 41 crystals, half of the frequencies were within 1.6% and nine in ten within 7%, soft ones worst, but no intensity was compared with a measurement."}, "notes": ["By symmetry, the optical modes are 49A′ + 50A″, seen in both Raman and infrared spectra.", "Only a few kinds of bond are examined in naming a mode's motion, so it may also stretch others.", "The lines are at their harmonic, transverse frequencies. Stability away from Γ wasn't calculated. Intensities are areas, averaged over directions and for a mole of the formula as it's written. A relative one has the largest as 100. Brackets give the direction of the field that is absorbed. Only the main shares of the kinetic energy are given.", "The values leave out spin–orbit coupling.", "The remaining notes are on the crystal's structure and ground state.", "In a wide-gap oxide of Ti, V, Nb, Ta, Mo or W, the gap in r²SCAN is typically 0 to 15% below the measured edge of absorption, by our tests."], "caution": "Some of these results are doubtful; see the notes after them.", "values": {"infrared_active_lines": 99, "strongest_line_cm-1": 831, "its_intensity_km_per_mol": 2411, "total_intensity_km_per_mol": 20008, "highest_polar_longitudinal_frequency_cm-1": 1335, "lines": [{"frequency_cm-1": 22, "symmetry": "A″ (∥ b)", "relative_intensity": 0, "raman_active": true, "kinetic_energy": "O 92%"}, {"frequency_cm-1": 28, "symmetry": "A′ (⊥ b)", "relative_intensity": 0, "raman_active": true, "kinetic_energy": "O 90%"}, {"frequency_cm-1": 54, "symmetry": "A″ (∥ b)", "relative_intensity": 0, "raman_active": true, "kinetic_energy": "O 88%", "motion": "turns PO₄ groups"}, {"frequency_cm-1": 79, "symmetry": "A′ (⊥ b)", "relative_intensity": 0, "raman_active": true, "kinetic_energy": "O 92%"}, {"frequency_cm-1": 85, "symmetry": "A′ (⊥ b)", "relative_intensity": 0, "raman_active": true, "kinetic_energy": "O 64%, Ta 18%"}, {"frequency_cm-1": 86, "symmetry": "A″ (∥ b)", "relative_intensity": 0, "raman_active": true, "kinetic_energy": "O 91%"}, {"frequency_cm-1": 102, "symmetry": "A″ (∥ b)", "relative_intensity": 0, "raman_active": true, "kinetic_energy": "O 72%"}, {"frequency_cm-1": 108, "symmetry": "A′ (⊥ b)", "relative_intensity": 0, "raman_active": true, "kinetic_energy": "O 52%, Y 18%, Ta 17%"}, {"frequency_cm-1": 112, "symmetry": "A″ (∥ b)", "relative_intensity": 0, "raman_active": true, "kinetic_energy": "O 50%, Ta 16%, S 16%"}, {"frequency_cm-1": 115, "symmetry": "A′ (⊥ b)", "relative_intensity": 0, "raman_active": true, "kinetic_energy": "O 61%"}, {"frequency_cm-1": 119, "symmetry": "A′ (⊥ b)", "relative_intensity": 0, "raman_active": true, "kinetic_energy": "O 64%"}, {"frequency_cm-1": 119, "symmetry": "A″ (∥ b)", "relative_intensity": 0, "raman_active": true, "kinetic_energy": "O 52%, P 17%, Ta 16%"}, {"frequency_cm-1": 132, "symmetry": "A″ (∥ b)", "relative_intensity": 0, "raman_active": true, "kinetic_energy": "O 53%, Y 24%"}, {"frequency_cm-1": 134, "symmetry": "A′ (⊥ b)", "relative_intensity": 1, "raman_active": true, "kinetic_energy": "O 64%"}, {"frequency_cm-1": 142, "symmetry": "A′ (⊥ b)", "relative_intensity": 2, "raman_active": true, "kinetic_energy": "O 50%, Y 23%, P 18%"}, {"frequency_cm-1": 145, "symmetry": "A″ (∥ b)", "relative_intensity": 0, "raman_active": true, "kinetic_energy": "O 49%, Ta 29%"}, {"frequency_cm-1": 147, "symmetry": "A′ (⊥ b)", "relative_intensity": 0, "raman_active": true, "kinetic_energy": "O 49%, Ta 34%"}, {"frequency_cm-1": 153, "symmetry": "A′ (⊥ b)", "relative_intensity": 0, "raman_active": true, "kinetic_energy": "O 79%"}, {"frequency_cm-1": 155, "symmetry": "A″ (∥ b)", "relative_intensity": 0, "raman_active": true, "kinetic_energy": "O 63%, Y 22%"}, {"frequency_cm-1": 160, "symmetry": "A″ (∥ b)", "relative_intensity": 0, "raman_active": true, "kinetic_energy": "O 76%"}, {"frequency_cm-1": 162, "symmetry": "A″ (∥ b)", "relative_intensity": 0, "raman_active": true, "kinetic_energy": "O 60%, Ta 34%"}, {"frequency_cm-1": 164, "symmetry": "A′ (⊥ b)", "relative_intensity": 2, "raman_active": true, "kinetic_energy": "O 70%"}, {"frequency_cm-1": 179, "symmetry": "A′ (⊥ b)", "relative_intensity": 2, "raman_active": true, "kinetic_energy": "O 81%"}, {"frequency_cm-1": 181, "symmetry": "A″ (∥ b)", "relative_intensity": 1, "raman_active": true, "kinetic_energy": "O 80%", "motion": "turns PO₄ groups"}, {"frequency_cm-1": 199, "symmetry": "A′ (⊥ b)", "relative_intensity": 4, "raman_active": true, "kinetic_energy": "O 84%"}, {"frequency_cm-1": 201, "symmetry": "A″ (∥ b)", "relative_intensity": 0, "raman_active": true, "kinetic_energy": "O 69%, Y 17%"}, {"frequency_cm-1": 207, "symmetry": "A″ (∥ b)", "relative_intensity": 0, "raman_active": true, "kinetic_energy": "O 66%, Y 16%"}, {"frequency_cm-1": 211, "symmetry": "A″ (∥ b)", "relative_intensity": 2, "raman_active": true, "kinetic_energy": "O 51%, Ta 34%"}, {"frequency_cm-1": 213, "symmetry": "A′ (⊥ b)", "relative_intensity": 16, "raman_active": true, "kinetic_energy": "O 72%"}, {"frequency_cm-1": 215, "symmetry": "A″ (∥ b)", "relative_intensity": 4, "raman_active": true, "kinetic_energy": "O 58%, Y 23%"}, {"frequency_cm-1": 217, "symmetry": "A′ (⊥ b)", "relative_intensity": 3, "raman_active": true, "kinetic_energy": "O 56%, Ta 38%"}, {"frequency_cm-1": 230, "symmetry": "A″ (∥ b)", "relative_intensity": 0, "raman_active": true, "kinetic_energy": "O 53%, Ta 35%"}, {"frequency_cm-1": 232, "symmetry": "A′ (⊥ b)", "relative_intensity": 3, "raman_active": true, "kinetic_energy": "O 57%, Y 25%"}, {"frequency_cm-1": 250, "symmetry": "A″ (∥ b)", "relative_intensity": 19, "raman_active": true, "kinetic_energy": "Y 45%, O 45%"}, {"frequency_cm-1": 254, "symmetry": "A′ (⊥ b)", "relative_intensity": 17, "raman_active": true, "kinetic_energy": "O 58%, Y 34%"}, {"frequency_cm-1": 263, "symmetry": "A′ (⊥ b)", "relative_intensity": 3, "raman_active": true, "kinetic_energy": "O 59%, Y 31%"}, {"frequency_cm-1": 264, "symmetry": "A″ (∥ b)", "relative_intensity": 15, "raman_active": true, "kinetic_energy": "O 74%"}, {"frequency_cm-1": 265, "symmetry": "A′ (⊥ b)", "relative_intensity": 13, "raman_active": true, "kinetic_energy": "O 85%"}, {"frequency_cm-1": 285, "symmetry": "A″ (∥ b)", "relative_intensity": 3, "raman_active": true, "kinetic_energy": "O 67%, P 18%", "motion": "shifts PO₄ groups"}, {"frequency_cm-1": 295, "symmetry": "A′ (⊥ b)", "relative_intensity": 9, "raman_active": true, "kinetic_energy": "O 64%, Y 24%"}, {"frequency_cm-1": 306, "symmetry": "A″ (∥ b)", "relative_intensity": 4, "raman_active": true, "kinetic_energy": "O 65%, Y 22%"}, {"frequency_cm-1": 338, "symmetry": "A′ (⊥ b)", "relative_intensity": 34, "raman_active": true, "kinetic_energy": "O 88%"}, {"frequency_cm-1": 354, "symmetry": "A′ (⊥ b)", "relative_intensity": 19, "raman_active": true, "kinetic_energy": "O 95%"}, {"frequency_cm-1": 363, "symmetry": "A″ (∥ b)", "relative_intensity": 1, "raman_active": true, "kinetic_energy": "O 94%"}, {"frequency_cm-1": 370, "symmetry": "A″ (∥ b)", "relative_intensity": 0, "raman_active": true, "kinetic_energy": "O 98%", "motion": "bends PO₄ groups"}, {"frequency_cm-1": 383, "symmetry": "A″ (∥ b)", "relative_intensity": 8, "raman_active": true, "kinetic_energy": "O 95%"}, {"frequency_cm-1": 393, "symmetry": "A′ (⊥ b)", "relative_intensity": 3, "raman_active": true, "kinetic_energy": "O 98%", "motion": "bends PO₄ groups"}, {"frequency_cm-1": 405, "symmetry": "A″ (∥ b)", "relative_intensity": 1, "raman_active": true, "kinetic_energy": "O 96%", "motion": "bends PO₄ groups"}, {"frequency_cm-1": 409, "symmetry": "A′ (⊥ b)", "relative_intensity": 1, "raman_active": true, "kinetic_energy": "O 97%", "motion": "bends PO₄ groups"}, {"frequency_cm-1": 415, "symmetry": "A′ (⊥ b)", "relative_intensity": 0, "raman_active": true, "kinetic_energy": "O 95%", "motion": "bends PO₄ groups"}, {"frequency_cm-1": 421, "symmetry": "A′ (⊥ b)", "relative_intensity": 0, "raman_active": true, "kinetic_energy": "O 97%", "motion": "bends PO₄ groups"}, {"frequency_cm-1": 425, "symmetry": "A″ (∥ b)", "relative_intensity": 0, "raman_active": true, "kinetic_energy": "O 95%", "motion": "bends PO₄ groups"}, {"frequency_cm-1": 433, "symmetry": "A″ (∥ b)", "relative_intensity": 1, "raman_active": true, "kinetic_energy": "O 96%", "motion": "bends PO₄ groups"}, {"frequency_cm-1": 436, "symmetry": "A′ (⊥ b)", "relative_intensity": 1, "raman_active": true, "kinetic_energy": "O 99%", "motion": "bends SO₄ groups"}, {"frequency_cm-1": 437, "symmetry": "A″ (∥ b)", "relative_intensity": 0, "raman_active": true, "kinetic_energy": "O 96%", "motion": "bends SO₄ groups"}, {"frequency_cm-1": 450, "symmetry": "A′ (⊥ b)", "relative_intensity": 0, "raman_active": true, "kinetic_energy": "O 99%", "motion": "bends SO₄ groups"}, {"frequency_cm-1": 451, "symmetry": "A″ (∥ b)", "relative_intensity": 0, "raman_active": true, "kinetic_energy": "O 98%", "motion": "bends SO₄ groups"}, {"frequency_cm-1": 533, "symmetry": "A′ (⊥ b)", "relative_intensity": 0, "raman_active": true, "kinetic_energy": "O 65%, P 34%", "motion": "bends PO₄ groups"}, {"frequency_cm-1": 547, "symmetry": "A″ (∥ b)", "relative_intensity": 0, "raman_active": true, "kinetic_energy": "O 65%, P 33%", "motion": "bends PO₄ groups"}, {"frequency_cm-1": 549, "symmetry": "A′ (⊥ b)", "relative_intensity": 1, "raman_active": true, "kinetic_energy": "O 62%, P 34%", "motion": "bends PO₄ groups"}, {"frequency_cm-1": 556, "symmetry": "A″ (∥ b)", "relative_intensity": 1, "raman_active": true, "kinetic_energy": "O 66%, P 29%", "motion": "bends PO₄ groups"}, {"frequency_cm-1": 570, "symmetry": "A″ (∥ b)", "relative_intensity": 0, "raman_active": true, "kinetic_energy": "P 57%, O 39%", "motion": "bends PO₄ groups"}, {"frequency_cm-1": 580, "symmetry": "A′ (⊥ b)", "relative_intensity": 2, "raman_active": true, "kinetic_energy": "O 46%, P 37%"}, {"frequency_cm-1": 584, "symmetry": "A′ (⊥ b)", "relative_intensity": 2, "raman_active": true, "kinetic_energy": "P 46%, O 42%", "motion": "bends PO₄ groups"}, {"frequency_cm-1": 589, "symmetry": "A″ (∥ b)", "relative_intensity": 0, "raman_active": true, "kinetic_energy": "O 68%, S 26%", "motion": "bends SO₄ groups"}, {"frequency_cm-1": 594, "symmetry": "A″ (∥ b)", "relative_intensity": 2, "raman_active": true, "kinetic_energy": "P 46%, O 45%", "motion": "bends PO₄ groups"}, {"frequency_cm-1": 600, "symmetry": "A′ (⊥ b)", "relative_intensity": 0, "raman_active": true, "kinetic_energy": "O 62%, P 19%"}, {"frequency_cm-1": 608, "symmetry": "A′ (⊥ b)", "relative_intensity": 1, "raman_active": true, "kinetic_energy": "O 64%, S 27%", "motion": "bends SO₄ groups"}, {"frequency_cm-1": 611, "symmetry": "A″ (∥ b)", "relative_intensity": 0, "raman_active": true, "kinetic_energy": "O 65%, S 26%", "motion": "bends SO₄ groups"}, {"frequency_cm-1": 622, "symmetry": "A′ (⊥ b)", "relative_intensity": 7, "raman_active": true, "kinetic_energy": "O 61%, P 37%", "motion": "bends PO₄ groups"}, {"frequency_cm-1": 629, "symmetry": "A″ (∥ b)", "relative_intensity": 0, "raman_active": true, "kinetic_energy": "O 61%, P 35%", "motion": "bends PO₄ groups"}, {"frequency_cm-1": 640, "symmetry": "A′ (⊥ b)", "relative_intensity": 0, "raman_active": true, "kinetic_energy": "O 65%, P 28%", "motion": "bends PO₄ groups"}, {"frequency_cm-1": 643, "symmetry": "A″ (∥ b)", "relative_intensity": 0, "raman_active": true, "kinetic_energy": "O 65%, P 30%", "motion": "bends PO₄ groups"}, {"frequency_cm-1": 655, "symmetry": "A′ (⊥ b)", "relative_intensity": 2, "raman_active": true, "kinetic_energy": "O 69%, S 25%", "motion": "bends SO₄ groups"}, {"frequency_cm-1": 659, "symmetry": "A″ (∥ b)", "relative_intensity": 0, "raman_active": true, "kinetic_energy": "O 72%, S 26%", "motion": "bends SO₄ groups"}, {"frequency_cm-1": 831, "symmetry": "A′ (⊥ b)", "relative_intensity": 100, "raman_active": true, "kinetic_energy": "O 71%, P 29%", "motion": "stretches P–O antisymmetrically"}, {"frequency_cm-1": 846, "symmetry": "A′ (⊥ b)", "relative_intensity": 93, "raman_active": true, "kinetic_energy": "O 76%, P 24%", "motion": "stretches P–O antisymmetrically"}, {"frequency_cm-1": 865, "symmetry": "A″ (∥ b)", "relative_intensity": 45, "raman_active": true, "kinetic_energy": "O 79%, P 21%", "motion": "stretches P–O antisymmetrically"}, {"frequency_cm-1": 935, "symmetry": "A″ (∥ b)", "relative_intensity": 74, "raman_active": true, "kinetic_energy": "O 66%, S 21%"}, {"frequency_cm-1": 939, "symmetry": "A″ (∥ b)", "relative_intensity": 4, "raman_active": true, "kinetic_energy": "O 78%, P 20%", "motion": "stretches P–O"}, {"frequency_cm-1": 968, "symmetry": "A″ (∥ b)", "relative_intensity": 5, "raman_active": true, "kinetic_energy": "O 80%, P 17%", "motion": "stretches P–O"}, {"frequency_cm-1": 978, "symmetry": "A′ (⊥ b)", "relative_intensity": 33, "raman_active": true, "kinetic_energy": "O 80%, P 17%", "motion": "stretches P–O"}, {"frequency_cm-1": 993, "symmetry": "A′ (⊥ b)", "relative_intensity": 26, "raman_active": true, "kinetic_energy": "O 64%, S 33%", "motion": "stretches S–O antisymmetrically"}, {"frequency_cm-1": 1000, "symmetry": "A′ (⊥ b)", "relative_intensity": 14, "raman_active": true, "kinetic_energy": "O 80%", "motion": "stretches S–O"}, {"frequency_cm-1": 1042, "symmetry": "A″ (∥ b)", "relative_intensity": 5, "raman_active": true, "kinetic_energy": "O 87%", "motion": "stretches S–O"}, {"frequency_cm-1": 1086, "symmetry": "A′ (⊥ b)", "relative_intensity": 0, "raman_active": true, "kinetic_energy": "O 97%", "motion": "stretches Ta–O"}, {"frequency_cm-1": 1125, "symmetry": "A″ (∥ b)", "relative_intensity": 16, "raman_active": true, "kinetic_energy": "O 84%, P 16%", "motion": "stretches P–O"}, {"frequency_cm-1": 1126, "symmetry": "A′ (⊥ b)", "relative_intensity": 8, "raman_active": true, "kinetic_energy": "O 82%, P 17%", "motion": "stretches P–O"}, {"frequency_cm-1": 1131, "symmetry": "A″ (∥ b)", "relative_intensity": 2, "raman_active": true, "kinetic_energy": "O 84%, P 15%", "motion": "stretches P–O"}, {"frequency_cm-1": 1149, "symmetry": "A′ (⊥ b)", "relative_intensity": 22, "raman_active": true, "kinetic_energy": "O 79%", "motion": "stretches P–O"}, {"frequency_cm-1": 1166, "symmetry": "A″ (∥ b)", "relative_intensity": 12, "raman_active": true, "kinetic_energy": "O 69%, S 20%", "motion": "stretches S–O antisymmetrically"}, {"frequency_cm-1": 1180, "symmetry": "A″ (∥ b)", "relative_intensity": 6, "raman_active": true, "kinetic_energy": "O 68%, S 27%", "motion": "stretches S–O antisymmetrically"}, {"frequency_cm-1": 1187, "symmetry": "A′ (⊥ b)", "relative_intensity": 25, "raman_active": true, "kinetic_energy": "O 60%, P 37%", "motion": "stretches P–O antisymmetrically"}, {"frequency_cm-1": 1211, "symmetry": "A″ (∥ b)", "relative_intensity": 21, "raman_active": true, "kinetic_energy": "O 60%, P 36%", "motion": "stretches P–O antisymmetrically"}, {"frequency_cm-1": 1213, "symmetry": "A′ (⊥ b)", "relative_intensity": 14, "raman_active": true, "kinetic_energy": "O 60%, P 32%", "motion": "stretches P–O antisymmetrically"}, {"frequency_cm-1": 1224, "symmetry": "A″ (∥ b)", "relative_intensity": 20, "raman_active": true, "kinetic_energy": "O 60%, P 21%, S 20%"}, {"frequency_cm-1": 1237, "symmetry": "A′ (⊥ b)", "relative_intensity": 31, "raman_active": true, "kinetic_energy": "O 63%, P 19%, S 18%", "motion": "stretches P–O antisymmetrically"}, {"frequency_cm-1": 1255, "symmetry": "A′ (⊥ b)", "relative_intensity": 38, "raman_active": true, "kinetic_energy": "O 63%, S 33%", "motion": "stretches S–O antisymmetrically"}, {"frequency_cm-1": 1335, "symmetry": "A″ (∥ b)", "relative_intensity": 0, "raman_active": true, "kinetic_energy": "O 61%, P 23%, S 17%", "motion": "stretches P–O antisymmetrically"}]}, "structure": {"cell": {"a": 15.49, "b": 8.919, "c": 9.241, "beta": 124.73}, "sites": [["Y", "4a", -0.0028, 0.2492, -0.008], ["Ta", "4a", 0.2169, 0.2606, 0.6487], ["P", "4a", 0.127, 0.4715, 0.8352], ["P", "4a", 0.4659, 0.3663, 0.8308], ["S", "4a", 0.2442, 0.0811, 0.3408], ["O", "4a", 0.0519, 0.4377, 0.1772], ["O", "4a", 0.0778, 0.3578, 0.8857], ["O", "4a", 0.0671, 0.2121, 0.491], ["O", "4a", 0.1606, 0.1615, 0.1894], ["O", "4a", 0.2019, 0.4212, 0.4962], ["O", "4a", 0.2028, 0.3874, 0.7992], ["O", "4a", 0.2306, 0.084, 0.8046], ["O", "4a", 0.2407, 0.105, 0.4973], ["O", "4a", 0.345, 0.1248, 0.377], ["O", "4a", 0.3688, 0.2773, 0.7996], ["O", "4a", 0.4601, 0.4744, 0.3763], ["O", "4a", 0.4646, 0.3523, 0.6689]], "relaxed_in": "r²SCAN", "starting_structure": "a calculated one from the Materials Project"}, "ground_state": {"method": "r²SCAN", "program": "dft", "energy_above_hull_meV_per_atom": 36, "magnetic_order": "none"}, "notes_on_the_results": {"notes": ["The second strongest line, at 846 cm⁻¹, is 93% as strong as the strongest, so a small error could make them change places.", "The Born charges, as means over directions and each element's atoms, are 4.17 for Y, 6.58 for Ta, 4.33 for P, 4.35 for S and −1.98 for O. A line's dipole needn't follow from the mean Born charges, since their principal values run from 3.10 to 5.92 for P, from 3.32 to 5.68 for S and from −5.03 to −0.78 for O.", "The lowest vibration at Γ, at 22 cm⁻¹, is too near zero to tell whether the crystal would distort."]}, "run_times": {"this_property": ["r²SCAN DFPT Γ-point phonons, permittivity and Born charges with their ground state (34 atoms, 24 k-points, further k-points of its own for the field's response): 2.1 min on 16 vCPUs (AMD EPYC)."]}}